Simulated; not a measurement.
{"formula": "Y3CuGeSe7", "space_group": "P6_3", "property": "doping limits", "method": {"name": "r²SCAN supercells of the charged native defects, at one k-point, corrected for their size, and set against HSE06's band edges", "program": "VASP 6.6.1, with our DFT code for the band edges and the permittivity, and pydefect 0.10.1 for the correction", "known_error": "Where two crystals' limits differed by 0.75 eV or more, the one with the lower value had reached the higher measured carrier density in 26 of 26 p-type pairs, mostly against three oxides, and 36 of 47 n-type ones, and in wide gaps the limits can be too hopeful by 0.7 eV or more."}, "notes": ["The limits are from vacancies of Y, Cu, Ge and Se; the vacancy of a whole GeSe₄ ion; interstitial Y, Cu, Ge and Se; the antisites Se on Y, Se on Cu, Se on Ge, Y on Se, Y on Cu, Cu on Se, Ge on Y, Ge on Cu, Y on Ge, Cu on Y, Cu on Ge and Ge on Se. Net charges are in brackets, with any spin. With its electrons paired, each is taken at its usual charges, or, if it has none, at growing charges of both signs, up to one that is too great for it, and beyond 4 only as far as its ions' full charges lead. Unpaired electrons are tried where one of those states has a level for them. A listed state needn't be the defect's stable one anywhere in the gap, and at a high charge may include carriers that the host traps beside it. No molecular ion was calculated as an interstitial. The supercell has 48 atoms, and its images lie 10.3 Å apart. There, at one mean-value k-point, away from Γ, VASP relaxed 131 defect structures with PBEsol, and then, with r²SCAN, each defect's best at each charge that it held. A relaxation stops, often at its first step in the second functional, once it is predicted to gain under 4 meV more in the first or 8 meV in the second, and that gain is counted. One that runs out of steps may have up to 50 meV left. The size correction (after Kumagai and Oba) uses a static permittivity of 16.2 to 16.9 by axis.", "A limit is the Fermi level at which the first of these native defects costs nothing, and says nothing of whether a dopant dissolves or is shallow.", "The remaining notes are on the crystal's structure and ground state.", "r²SCAN puts Cu's and Ag's filled d levels too high, so such a compound's gap is typically 0.6 to 1.1 eV too narrow, and can close."], "structure": {"cell": {"a": 10.267, "c": 6.18}, "sites": [["Y", "6c", 0.1406, 0.3573, 0], ["Cu", "2a", 0, 0, 0.4282], ["Ge", "2b", "1/3", "2/3", 0.5832], ["Se", "2b", "1/3", "2/3", 0.2038], ["Se", "6c", 0.0938, 0.5724, 0.7456], ["Se", "6c", 0.1064, 0.2615, 0.4491]], "relaxed_in": "r²SCAN", "starting_structure": "a calculated one from the Materials Project"}, "values": {"host_band_gap_eV": 2.06, "p_type_limit_above_valence_band_eV": 0.35, "n_type_limit_below_conduction_band_eV": 0.62, "growth_for_these_limits": "the only one that competing phases leave"}, "ground_state": {"method": "r²SCAN", "program": "our DFT code", "energy_above_hull_meV_per_atom": 9, "magnetic_order": "none"}, "notes_on_the_results": {"notes": ["Aligned by the mean electrostatic potential, HSE06's valence-band top lies 0.40 eV below r²SCAN's, and its conduction-band bottom 0.17 eV above r²SCAN's, whose gap is 1.49 eV with the supercell's settings. The chemical potentials are bounded by the crystal's competing phases, calculated in our DFT code with r²SCAN at 0 K. Any lower form of its own formula is ignored. These energies put the crystal 9 meV per atom above its competing phases of other formulas, which is within the functional's error, so it is taken as level with them, which narrows the chemical potentials' range or fixes them.", "p-type limit: 0.35 eV, counted from the valence-band top into the gap. With the Fermi level there, Ge on Cu (2+, spin 1/2) costs nothing. This is with chemical potentials, counted from the elements at 0 K, of −4.78 eV for Y, −0.20 eV for Cu, 0.00 eV for Ge and −0.48 eV for Se, in equilibrium with elemental Ge, solid GeSe₂ from the Materials Project, solid Y₂Se₃ from the Materials Project and solid Cu₅Ge₂Se₇ (structure by analogy). The limit depends on how stable solid Cu₅Ge₂Se₇ really is, for which only a predicted structure was used.", "In that growth, with the Fermi level at the valence-band top, the formation energies, in the order in which the donors would pin it, are −0.70 eV for Ge on Cu (2+, spin 1/2), −0.84 eV for Ge on Cu (3+), −0.13 eV for Ge on Cu (+), −0.26 eV for Y on Cu (2+), 0.12 eV for the Se vacancy (2+), 0.20 eV for interstitial Cu (+), 1.18 eV for interstitial Ge (4+), 0.71 eV for interstitial Ge (2+), 1.48 eV for the GeSe₄ vacancy (4+), 1.61 eV for interstitial Ge (3+, spin 1/2), 1.65 eV for Cu on Se (3+), 3.38 eV for Y on Se (5+), 4.23 eV for Y on Se (6+, spin 1/2), 2.20 eV for the GeSe₄ vacancy (3+, spin 1/2), 2.26 eV for Y on Se (3+), 2.26 eV for interstitial Y (3+), 3.86 eV for Y on Se (4+, spin 1/2), 2.06 eV for Cu on Se (2+, spin 1/2), 1.28 eV for Cu on Se (+), 1.51 eV for Se on Cu (+), 3.12 eV for Se on Ge (2+), 3.23 eV for interstitial Y (2+, spin 1/2), 1.79 eV for the Se vacancy (+, spin 1/2), 2.10 eV for Ge on Y (+), 2.38 eV for interstitial Ge (+, spin 1/2), 2.70 eV for Se on Y (+), 2.96 eV for Se on Ge (+, spin 1/2) and 4.28 eV for Y on Se (+). Where a defect costs more at a greater charge, by these energies it never takes that charge with the Fermi level in the gap. Ge on Cu (2+, spin 1/2) has 1 Cu at 2.41 Å and 3 Se at 2.44 Å, where Cu had 3 Se at 2.34 Å, and lies 0.9 Å off the site.", "n-type limit: 0.62 eV, counted from the conduction-band bottom into the gap. With the Fermi level there, the Cu vacancy (−) costs nothing. This is in the same growth. The limit depends on how stable solid Cu₅Ge₂Se₇ really is, for which only a predicted structure was used.", "In that growth, with the Fermi level at the conduction-band bottom, the formation energies, in the order in which the acceptors would pin it, are −0.62 eV for the Cu vacancy (−), −1.38 eV for the Y vacancy (3−), −1.02 eV for Cu on Ge (3−), −0.25 eV for Ge on Y (−), −0.48 eV for Cu on Y (2−), −0.30 eV for the Y vacancy (2−, spin 1/2), −0.21 eV for Cu on Ge (2−, spin 1/2), −0.31 eV for the Ge vacancy (4−), 0.30 eV for Se on Y (3−), 0.42 eV for the Ge vacancy (3−, spin 1/2), 1.58 eV for Se on Y (5−), 0.75 eV for the Se vacancy (2−), 1.53 eV for Se on Y (4−, spin 1/2), 0.84 eV for Se on Y (2−, spin 1/2), 0.49 eV for Cu on Y (−, spin 1/2), 1.45 eV for Ge on Se (2−), 2.44 eV for Cu on Se (3−), 1.08 eV for Y on Ge (−), 2.23 eV for interstitial Se (2−), 1.83 eV for Ge on Se (−, spin 1/2), 1.88 eV for Se on Y (−), 2.30 eV for Cu on Se (−) and 7.02 eV for Y on Se (−). Where a defect costs more at a greater charge, by these energies it never takes that charge with the Fermi level in the gap. For a lower form of Y on Se (−) and Y on Se (3−) there is only a rough estimate from PBEsol, by which each would pin the Fermi level later. Around the Cu vacancy (−), its 3 nearest Se (at first 2.34 Å away) move about 0.05 Å inwards.", "Se on Y (3+), Se on Y (2+), Se on Cu (3+) and Se on Cu (2+) are left out, since each doesn't hold that charge here, and takes electrons from the valence band or from distant atoms. The Se vacancy (−), interstitial Se (−) and Cu on Se (2−) are left out, since each doesn't hold that charge here, and gives electrons to the conduction band or to distant atoms. Whether a defect holds a charge was tested only in PBEsol or r²SCAN, so a state that is left out might be held with the Fermi level between r²SCAN's band edge and HSE06's. The p-type limit lies beyond r²SCAN's own band edge, so such a state could pin the Fermi level sooner. A hole or an electron in a wide orbital that is made of a band's own states is taken to move with that band's edge from r²SCAN to HSE06. The formation energies above include that change, which is 0.17 eV for the Se vacancy (+, spin 1/2), 0.40 eV for interstitial Ge (3+, spin 1/2), 0.17 eV for interstitial Ge (+, spin 1/2), 0.79 eV for Se on Ge (2+), 0.40 eV for Se on Ge (+, spin 1/2), 0.40 eV for Y on Se (6+, spin 1/2), 0.79 eV for Ge on Y (+) and 0.17 eV for Se on Y (4−, spin 1/2)."]}, "run_times": {"this_property": ["Our DFT code, r²SCAN single point (24 atoms, 36 k-points): 33 s on 4 vCPUs (AMD EPYC).", "Our DFT code, HSE06 single point with band energies (24 atoms, 45 k-points, bands at 2 k-points): 3.8 min on 32 vCPUs (AMD EPYC).", "Our DFT code, r²SCAN single point with band energies (24 atoms, 45 k-points, bands at 4 k-points): 33 s on 4 vCPUs (AMD EPYC).", "Our DFT code, r²SCAN DFPT Γ-point phonons, permittivity and Born charges with their ground state (24 atoms, 45 k-points, further k-points of its own for the field's response): 3.3 min on 16 vCPUs (AMD EPYC).", "pydefect, finite-size charge corrections, 182 runs: 2 to 3 s each on 4 vCPUs, summing to 6.2 min.", "Its runs, timed or not, include those on the perfect crystal, and any on an element, but not those behind its hull of competing phases."]}}